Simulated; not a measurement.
{"formula": "Ca6Au5Sn", "space_group": "Immm", "property": "electric field gradients and quadrupole couplings", "method": {"name": "r²SCAN", "program": "dft", "known_error": "These runs use's own PAW data, which differ from the ground state's."}, "notes": ["The gradients are for atoms at rest. Vzz is the tensor's principal value of largest size. A coupling is the size of eQVzz/h, for the isotope's tabulated quadrupole moment Q (Stone, IAEA, INDC(NDS)-0833, 2021). A site's number counts its element's sites in the structure's order.", "Spin–orbit coupling is left out, which can move the gradients at and beside Au and Sn. In our tests it moved some heavy elements' by next to nothing, and Bi's in Bi₂Se₃ by over half."], "caution": "Some of these results are doubtful; see the notes after them.", "values": {"sites": {"Ca1": {"Vzz_1e21_V_per_m2": 0.62, "asymmetry": 0.35, "isotope": "43Ca", "quadrupole_coupling_size_MHz": 0.611, "highest_NQR_line_MHz": 0.129}, "Ca2": {"Vzz_1e21_V_per_m2": -0.83, "asymmetry": 0.32, "isotope": "43Ca", "quadrupole_coupling_size_MHz": 0.819, "highest_NQR_line_MHz": 0.174}, "Au1": {"Vzz_1e21_V_per_m2": 8.6, "asymmetry": 0.14, "Vzz_axis": "along a", "isotope": "197Au", "quadrupole_coupling_size_MHz": 114, "highest_NQR_line_MHz": 57.1}, "Au2": {"Vzz_1e21_V_per_m2": -2.96, "asymmetry": 0.96, "Vzz_axis": "along b", "isotope": "197Au", "quadrupole_coupling_size_MHz": 39.1, "highest_NQR_line_MHz": 22.4}, "Au3": {"Vzz_1e21_V_per_m2": 2.2, "asymmetry": 0.79, "Vzz_axis": "along b", "isotope": "197Au", "quadrupole_coupling_size_MHz": 29.1, "highest_NQR_line_MHz": 16.0}, "Sn": {"Vzz_1e21_V_per_m2": -9.97, "asymmetry": 0.35}}}, "structure": {"cell": {"a": 5.074, "b": 7.469, "c": 15.368}, "sites": [["Ca", "4g", 0, 0.2399, 0], ["Ca", "8l", 0, 0.2539, 0.3306], ["Au", "2b", 0, 0.5, 0.5], ["Au", "4i", 0, 0, 0.1672], ["Au", "4j", 0.5, 0, 0.337], ["Sn", "2c", 0.5, 0.5, 0]], "relaxed_in": "r²SCAN", "starting_structure": "a calculated one from the Alexandria database"}, "ground_state": {"method": "r²SCAN", "program": "dft", "energy_above_hull_meV_per_atom": 43, "magnetic_order": "none"}, "notes_on_the_results": {"notes": ["At Au2, a coarser mesh of k-points changes the gradient by 19%.", "At Au3, a coarser mesh of k-points changes the gradient by 18%.", "By Löwdin's projections in the DFT code, Au1's d orbitals hold 9.72 electrons, and dxy + dx²−y² − (dxz + dyz)/2 − dz² is +0.01, with z along the axis of Vzz; Au2's d orbitals hold 9.72 electrons, and dxy + dx²−y² − (dxz + dyz)/2 − dz² is 0.00, with z along the axis of Vzz; Au3's d orbitals hold 9.71 electrons, and dxy + dx²−y² − (dxz + dyz)/2 − dz² is 0.00, with z along the axis of Vzz. These counts move charge from anions to cations, so they compare only between sites with like neighbours, and to about 0.03 electron. A positive imbalance makes Vzz more positive, but uneven p orbitals, which aren't counted, often outweigh it.", "The gradient at Au1, Au2 and Au3 is less sure than the known error says. Those of linear gold(I) were 11 to 38% too small, and those of square-planar gold(III) up to 1.9 mm/s off, most of all where the measured one is near zero.", "At Ca1, Ca2 and Sn, a coarser mesh of k-points may change the gradient by up to a quarter, or by 0.04 × 10²¹ V/m² where it is small.", "Where the asymmetry is near 1, Vzz's sign and axis say little."]}, "run_times": {"this_property": ["r²SCAN single point with electric field gradients (12 atoms, 648 k-points): 3.6 min on 4 vCPUs (Intel Xeon).", "r²SCAN single point with electric field gradients on a coarser k-mesh as a check (12 atoms, 320 k-points): 76 s on 4 vCPUs (Intel Xeon).", "r²SCAN single point (12 atoms, 320 k-points): 15 s on 16 vCPUs (AMD EPYC).", "Together these used 23 vCPU-minutes."]}}